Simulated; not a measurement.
{"film": "amorphous In–Ga–Zn oxide (In:Ga:Zn = 1:3:2)", "defect": "one added H", "method": "Plane-wave PAW DFT in VASP 6.6.1, with the potentials In_d, Ga_d_GW, Zn, O and H, at 450 eV, in a periodic amorphous cell of about 72 metal atoms, made self-consistent at the one k-point (¼, ¼, ¼). Each run begins with a rough one in PBEsol, which in a charged cell gives a BRMIX warning, as it starts from neutral atoms. Every run is a single point at a structure that r²SCAN relaxed in our DFT code, in a cell that a learned potential had quenched. A defect's structure is a minimum from a search about one site. It needn't be the lowest there, nor its charge the stable one. The cell has one defect for about 100 O, and a uniform background cancels any charge. Its O are matched to the perfect film's by the least movement, which also names any vacant site, and a distance from the defect is from the nearest of that site and its H. r²SCAN and LAK are meta-GGAs, and HSE06 is a screened hybrid. A quadrupole coupling, as NMR sees it, is C_Q = eQV_zz/h, where V_zz is the largest principal value in size of the electric field gradient at the nucleus, with the atoms at rest and no spin. η is that tensor's asymmetry, from 0 to 1, and near 1 the sign of C_Q means little. Q is 2.85783 for ²H, −25.58 for ¹⁷O, 772 for ¹¹⁵In, 107 for ⁷¹Ga and 122 for ⁶⁷Zn, in mb (Pyykkö, Mol. Phys. 116, 1328, 2018), the last good to 8%. The cores are frozen, so their polarisation is left out. The atoms described are any H, any hydroxyl's O, the nearest metal to any H on metal and, where electrons are trapped, the nearby metal or pair of metals whose spheres gain most s electrons in r²SCAN. Beside an H, those must also match the metals that hold the electrons in our DFT code. If that leaves no O or no metal, the most changed one is added, which is that within 4 Å whose 1s level the defect moves most, up or down. In, Ga and Zn count as bonded to O within 2.65, 2.35 and 2.5 Å, and to H within 2.45, 2.2 and 2.25, and H to O within 1.3.", "film's_making": "The film is modelled by 8 cubic, periodic and stoichiometric cells of 168 atoms, with no surface and no hydrogen of their own. A learned potential cooled each from a melt, at 10 K/ps from 1,900 to 700 K, at no pressure. r²SCAN relaxed the cells to zero pressure, though a cube keeps a shear stress of about 1 GPa, and aged them: it put a vacancy (neutral, and +2) or a proton at each O, or a hydride beside each metal atom, relaxed, undid that and relaxed again, and kept any form that was over 0.04 eV lower with no O–O or metal–metal bond. A wider search can still find lower ones. A sputtered or ALD film isn't made so, and its structure may differ.", "known_errors": "Against PySCF's r²SCAN with all electrons in 11 small molecules, the gradients at In, Ga and Zn were on average 10 to 12% too small with the usual potentials, and 2 to 4% with semicore ones, which free the next s and p shells. With either they were about 4% too small at O, and 3% too large at H. In four cells of amorphous InGaZnO₄, semicore potentials raised In's by 10%, Ga's by 9% and Zn's by 4%. No value here is corrected for that. In five defects' cells with the usual potentials, a cutoff of 600 eV or four k-points moved an element's in r²SCAN by under 1% on average. No larger cell was tried, and no second code has repeated a film.", "lab_check": "Against seven measured couplings of Zn, Ga and O in crystalline oxides and hydroxides, r²SCAN's median miss was 20%, which misses our bar of 15%, LAK's 20% and HSE06's 18%. r²SCAN's were 20 to 26% too small at three Ga, 43% at the one Zn, and up to 17% too large at three O. With semicore potentials, which we tried afterwards, its median miss was 18%. We found none at In or H, or in a film.", "series": "Quadrupole couplings: added H atoms in amorphous In–Ga–Zn oxide (In:Ga:Zn = 1:3:2)", "cell": {"name": "cell 5, site 165", "atoms_with_no_defect": "In12 Ga36 Zn24 O96", "side_Å": 12.89, "film's_density_g/cm³": 5.48}, "charge": "+1", "hydrogen_is": "a hydroxyl", "atoms_within_4_Å_of_the_defect_or_described_below,_by_their_numbers_in_this_cell,_xyz_in_Å": "H 168: 0.00 0.00 0.00; O 114: 0.87 0.11 -0.44; O 153: -1.79 -0.18 0.88; Ga 42: 1.94 1.52 0.31; In 9: 0.30 0.31 -2.53; O 161: 0.19 2.53 0.85; Zn 63: -1.39 1.54 1.70; O 99: -0.94 1.80 -1.81; O 165: 0.34 -2.09 1.92; Ga 44: -1.48 -1.72 1.82; O 77: 0.17 -2.85 -1.02; Ga 36: 1.22 -2.98 0.51; Ga 24: -0.94 3.09 -0.54; O 73: 3.48 0.50 -0.04; O 130: 2.74 -2.38 -0.42; O 147: -1.44 -0.46 -3.36; O 72: 2.15 2.87 -0.95; O 90: -2.41 2.77 0.53; O 86: 1.93 -1.00 -3.02; O 126: 2.32 2.03 2.11; Zn 60: -3.69 0.22 0.64; O 142: -2.34 -2.99 0.68; O 111: -1.51 1.18 3.51", "about_this_form": ["A wider search in r²SCAN has since found a lower form at this site and charge."], "nuclei": [{"nucleus": "²H of atom 168", "is": "a hydroxyl's H", "neighbours_(and_how_many_O_each_metal_has)": "nearest O at 0.980 and 2.00 Å; its O has Ga at 1.92 Å (5 O), In at 2.18 Å (5 O)", "C_Q_MHz": {"r²SCAN": 0.249, "LAK": 0.249, "HSE06": 0.25}, "η": {"r²SCAN": 0.08, "LAK": 0.07, "HSE06": 0.08}}, {"nucleus": "¹⁷O of atom 114", "is": "a hydroxyl's O", "neighbours_(and_how_many_O_each_metal_has)": "Ga at 1.92 Å (5 O), In at 2.18 Å (5 O); H at 0.980 Å", "from_the_defect_Å": 0.98, "in_the_perfect_film": "Ga at 1.86 Å (5 O), In at 2.03 Å (5 O), In at 2.20 Å (6 O)", "moved_from_there_Å": 0.59, "in_the_perfect_film_in_r²SCAN": {"C_Q_MHz": -4.07, "η": 0.39}, "C_Q_MHz": {"r²SCAN": 6.71, "LAK": 6.61, "HSE06": 6.79}, "η": {"r²SCAN": 0.79, "LAK": 0.86, "HSE06": 0.77}}, {"nucleus": "⁷¹Ga of atom 42", "is": "the most changed metal within 4 Å", "neighbours": "O at 1.86, 1.87, 1.91, 1.92 and 2.10 Å; nearest metal Ga at 2.80 Å", "from_the_defect_Å": 2.49, "in_the_perfect_film": "O at 1.86, 1.87, 1.88, 1.94 and 2.09 Å; nearest metal Ga at 2.81 Å", "moved_from_there_Å": 0.1, "in_the_perfect_film_in_r²SCAN": {"C_Q_MHz": 13.3, "η": 0.49}, "C_Q_MHz": {"r²SCAN": 5.6, "LAK": 5.7, "HSE06": 5.9}, "η": {"r²SCAN": 0.6, "LAK": 0.6, "HSE06": 0.59}}], "other_atoms_within_4_Å": {"columns": "the atom (and its neighbours), its distance from the defect in Å, C_Q in MHz in the perfect film in r²SCAN, the same here in r²SCAN, LAK and HSE06, and η here in r²SCAN", "rows": ["O 153 (GaZn2) 2.00 3.77 3.27 3.03 3.40 0.69", "In 9 (5 O) 2.56 -181 -128 -129 -135 0.55", "O 161 (Ga3Zn) 2.67 -2.07 -2.36 -2.20 -2.51 0.63", "Zn 63 (4 O) 2.68 26.3 24.9 25.1 -25.5 0.96", "O 99 (In2Ga) 2.72 5.38 5.55 5.06 5.81 0.46", "O 165 (Ga2Zn) 2.86 5.95 5.98 5.53 6.15 0.30", "Ga 44 (4 O) 2.91 12.8 10.7 10.8 11.4 0.67", "O 77 (Ga2Zn) 3.03 4.77 4.50 4.10 4.72 0.24", "Ga 36 (4 O) 3.26 14.6 15.0 14.9 15.7 0.86", "Ga 24 (4 O) 3.27 17.3 17.4 17.4 17.9 0.45", "O 73 (InGa2) 3.51 4.41 5.55 5.10 5.79 0.14", "O 130 (InGa2) 3.65 4.40 4.60 4.24 4.83 0.71", "O 147 (In2Ga) 3.69 4.50 4.59 4.19 4.87 0.57", "O 72 (GaZn2) 3.71 4.84 5.08 4.71 5.26 0.28", "O 90 (InGaZn) 3.71 4.63 4.51 4.18 4.71 0.83", "O 86 (In2GaZn) 3.73 -2.81 -1.56 1.50 -1.62 0.95", "O 126 (Ga3) 3.73 5.03 5.05 4.70 5.23 0.27", "Zn 60 (4 O) 3.76 -12.8 -11.1 11.4 -11.6 0.99", "O 142 (Ga3) 3.85 5.74 5.76 5.37 5.97 0.08", "O 111 (InZn2) 4.00 4.48 4.46 4.02 4.67 0.27"]}, "run_times": ["r²SCAN ground state, with core levels and field gradients, in VASP, 2 runs (168 to 169 atoms): 504 to 698 s each on 16 vCPUs (AMD EPYC, Intel Xeon).", "LAK ground state, with core levels and field gradients, in VASP (169 atoms): 878 s on 16 vCPUs (Intel Xeon).", "HSE06 ground state, with core levels and field gradients, in VASP (169 atoms): 4,817 s on 16 vCPUs (AMD EPYC)."]}